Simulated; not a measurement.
{"formula": "Cu3POSe3", "space_group": "Cm", "property": "electronic permittivity and Born charges", "method": {"name": "HSE06 perturbation theory, with the ions held, on the structure from r²SCAN", "program": "dft", "known_error": "In our tests of HSE06 on 19 crystals without moments, the electronic permittivity was typically 2% from the measured one, and at worst 35% too low."}, "notes": ["Those differ slightly, which adds to the error of any difference between the runs, and can by itself fail a check.", "The indices and the reflectance, at normal incidence, hold well below the gap and above the vibrations, and the polarisability is by Clausius and Mossotti's relation. A single permittivity is a mean over directions, and the single index and the reflectance follow from the mean electronic permittivity. The principal indices are listed lowest first, and the birefringence is their spread.", "Tensors have x along a and y in the plane of a and b, and a Born tensor is that of the atom at its site's listed position, with a row for each direction of the field. An element's sites are numbered in the structure's order.", "The structure's stability wasn't tested in HSE06.", "The remaining notes are on the crystal's structure and ground state.", "r²SCAN binds monovalent Cu in oxides too weakly against divalent Cu and the metal, by about 0.1 eV for each Cu atom in our test against measurement. So it makes Cu₂O unstable against CuO and Cu, though the real one is stable.", "r²SCAN puts Cu's and Ag's filled d levels too high, so such a compound's gap is typically 0.6 to 1.1 eV too narrow, and can close."], "caution": "Some of these results are doubtful; see the notes after them.", "structure": {"cell": {"a": 8.215, "b": 7.454, "c": 6.353, "beta": 129.07}, "sites": [["Cu", "2a", 0, 0, 0], ["Cu", "4b", 0.1694, 0.282, 0.5932], ["P", "2a", 0.6441, 0, 0.1264], ["O", "2a", 0.5835, 0, 0.31], ["Se", "2a", 0.9981, 0, 0.364], ["Se", "4b", 0.0346, 0.264, 0.8372]], "relaxed_in": "r²SCAN", "starting_structure": "a calculated one from the Open Quantum Materials Database"}, "values": {"electronic_permittivity": 7.18, "refractive_index": 2.68, "principal_refractive_indices": [2.522, 2.648, 2.858], "birefringence": 0.336, "reflectance_below_the_gap": 0.208, "electronic_polarisability_Å3_per_formula_unit": 24.3, "electronic_permittivity_tensor": [[6.49, 0, 0.25], [0, 8.17, 0], [0.25, 0, 6.89]], "born_charges_e": [{"site": "Cu1", "mean": 0.63, "tensor": [[0.57, 0, -0.15], [0, 0.93, 0], [-0.18, 0, 0.39]]}, {"site": "Cu2", "mean": 1.01, "tensor": [[0.94, 0.12, -0.35], [0.23, 1.07, -0.23], [-0.01, -0.2, 1.02]]}, {"site": "P", "mean": 2.83, "tensor": [[2.34, 0, 0.6], [0, 2.94, 0], [0.34, 0, 3.2]]}, {"site": "O", "mean": -2.51, "tensor": [[-2.38, 0, 1.08], [0, -2.22, 0], [1.28, 0, -2.95]]}, {"site": "Se1", "mean": -0.99, "tensor": [[-1.05, 0, -0.15], [0, -0.92, 0], [-0.4, 0, -0.99]]}, {"site": "Se2", "mean": -0.99, "tensor": [[-0.69, -0.16, -0.34], [-0.36, -1.43, -0.21], [-0.51, -0.18, -0.85]]}]}, "ground_state": {"method": "r²SCAN", "program": "dft", "energy_above_hull_meV_per_atom": 122, "magnetic_order": "none"}, "notes_on_the_results": {"notes": ["The field's k-mesh was a little too coarse. So HSE06's response is corrected by two thirds of the change that r²SCAN shows from that mesh to a converged one, since HSE06's electronic permittivity changed by about that share in our tests. Uncorrected, the mean electronic permittivity is 7.11.", "Where the gap without exact exchange is narrow or closed, as it is here, HSE06's electronic permittivity can be far off."]}, "run_times": {"this_property": ["HSE06 single point (8 atoms, 60 k-points): 26 s on 16 vCPUs (AMD EPYC).", "HSE06 DFPT permittivity and Born charges with their ground state (8 atoms, 60 k-points): 21 min on 16 vCPUs (AMD EPYC).", "HSE06 DFPT permittivity and Born charges with their ground state (8 atoms, 245 k-points): 35 min on 32 vCPUs (AMD EPYC).", "r²SCAN DFPT permittivity and Born charges with their ground state, 2 runs (8 atoms): 93 s (60 k-points) and 5.7 min (245 k-points) on 16 vCPUs (AMD EPYC).", "r²SCAN DFPT permittivity and Born charges with their ground state (8 atoms, 252 k-points, further k-points of its own for the field's response): 2.2 min on 16 vCPUs (AMD EPYC).", "Together these used 27 vCPU-hours."]}}